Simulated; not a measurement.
{"formula": "Ti2VPtC", "space_group": "P4/mmm", "property": "Bader charges", "method": {"name": "r²SCAN, with Bader's analysis of the density", "program": "our DFT code", "known_error": "In our tests on over 100 crystals, our DFT code's and VASP's mean charges of an element differed by 0.01 e in the median, and by about 0.3 e at most, in perchlorates, where our DFT code's match a calculation with all the electrons."}, "notes": ["A Bader charge is not an oxidation state: in a salt it's usually smaller, and in an alloy it also counts how the atoms share the space.", "Our own script averages the atoms' charges, and gives any maximum of the density on a bond between two like atoms of a non-metal or metalloid to those atoms.", "Electrons between the atoms, as in an electride, count as an atom's unless the density has a maximum there.", "The values leave out spin–orbit coupling.", "The remaining notes are on the crystal's structure and ground state.", "r²SCAN can give a metal moments that are too large, or that the real one lacks, and can choose the wrong order."], "structure": {"cell": {"a": 4.163, "c": 3.925}, "sites": [["Ti", "2e", 0, 0.5, 0.5], ["V", "1a", 0, 0, 0], ["Pt", "1c", 0.5, 0.5, 0], ["C", "1b", 0, 0, 0.5]], "relaxed_in": "r²SCAN", "starting_structure": "a calculated one from the Alexandria database"}, "values": {"mean_charges_e": {"Ti": 1.58, "V": 1.19, "Pt": -2.24, "C": -2.12}, "mean_basin_volumes_Å3": {"Ti": 9.3, "V": 10.3, "Pt": 27.2, "C": 11.9}}, "ground_state": {"method": "r²SCAN", "program": "our DFT code", "energy_above_hull_meV_per_atom": 70, "magnetic_order": "antiferromagnetic"}, "run_times": {"this_property": ["Our DFT code, r²SCAN single point with Bader charges (10 atoms, 9×9×9 k-mesh, spin-polarised): 21 s on 16 vCPUs (AMD EPYC)."]}}